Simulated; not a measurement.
{"formula": "CuFeIrO6", "space_group": "C2/c", "property": "orbital make-up of the electronic states", "method": {"name": "r²SCAN+U (U = 3 eV on Cu and 2.5 eV on Fe), with Löwdin's projections of the states", "program": "our DFT code", "known_error": "In our tests on eleven compounds of Cr to Ni, VASP's U, which acts on other orbitals than our DFT code's, gave the d states 1 to 9 points more of the valence edge, in one made the lowest empty state another band's, and moved the d states' centre up by up to 0.4 eV and the anion's p down by up to 0.6 in the five where those were compared, while another choice of orbitals often changes a share by 10 to 60% of itself."}, "notes": ["Our DFT code projects the states on free atoms' orbitals, made orthogonal by Löwdin's method, and our own script averages over energy, so counts and shares are approximate.", "A shell's centre is the mean energy of the middle 80% of its filled states, over all its element's atoms, and its marks are the means around their 10% and 90% points. Its count includes its share of the bonds, so a formally empty shell has one too.", "What a shell has below the lowest energy that is counted, as in the 2s bands of N, O and F, is left out, so its count can be short.", "Energies are from the valence-band top, and states are counted down to −12 eV. A shell may have gaps between its marks, so its centre is a mean and needn't be a level. Weight in a distant band can pull a mark far out, and the centre too.", "The U lowers the filled states of the shell that it acts on and raises the empty ones, so these figures depend on its size.", "The shares of the highest filled and the lowest empty state are means over any states that are degenerate with them. Those within 0.3 eV can differ, since a flatter band nearby can outweigh that state.", "The rest of the states lies in shells that aren't named, such as most elements' outer s, or in no orbital, as between the atoms. Most metals' empty p shells aren't projected on, so their neighbours' counts and shares take in part of that weight.", "These states are calculated without spin–orbit coupling, which would split Ir 5d, and could mix or swap the make-up of the band edges.", "The remaining notes are on the crystal's structure and ground state.", "A non-collinear magnetic order, of which none was calculated, may be lower.", "The ground state's band edges weren't searched for again with spin–orbit coupling, so its gap with that may be too wide. The ground state's two gaps alone don't show whether spin–orbit coupling has inverted the bands.", "The magnetic orders were compared without spin–orbit coupling, which is strong on Ir, and can change which is lowest.", "r²SCAN+U can choose the wrong magnetic order, or give one to a crystal that really has none.", "Where Cu is beyond divalent, the gap and the moments can be false: r²SCAN with a U gave both to LaCuO₃, whose films are paramagnetic metals (Wang et al., arXiv:2504.07369, 2025).", "With a U, an order of the d orbitals can distort a crystal far more than it really does."], "caution": "The crystal's structure or ground state is in some doubt; see the notes after the results.", "values": {"filled_shells": {"Cu 3d": {"electrons_per_atom": 9.1, "centre_eV": -3.82, "lower_mark_eV": -5.9, "upper_mark_eV": -1.8}, "Fe 3d": {"electrons_per_atom": 5.6, "centre_eV": -6.06, "lower_mark_eV": -7.8, "upper_mark_eV": -2.2}, "Ir 5d": {"electrons_per_atom": 6.1, "centre_eV": -4.97, "lower_mark_eV": -7.5, "upper_mark_eV": -0.6}, "O 2p": {"electrons_per_atom": 4.9, "centre_eV": -3.59, "lower_mark_eV": -6.9, "upper_mark_eV": -0.9}}, "shares_within_0.3_eV_of_the_valence_band_top_percent": {"O 2p": 63, "Ir 5d": 27, "Fe 3d": 4, "Cu 3d": 3, "the rest": 2}, "shares_within_0.3_eV_of_the_conduction_band_bottom_percent": {"O 2p": 46, "Ir 5d": 29, "Fe 3d": 11, "Cu 3d": 9, "the rest": 5}, "shares_of_the_highest_filled_state_percent": {"O 2p": 65, "Ir 5d": 23, "Fe 3d": 5, "Cu 3d": 4, "the rest": 2}, "shares_of_the_lowest_empty_state_percent": {"O 2p": 47, "Ir 5d": 25, "Cu 3d": 12, "Fe 3d": 10, "the rest": 6}}, "structure": {"cell": {"a": 5.174, "b": 8.391, "c": 8.71, "beta": 92.83}, "sites": [["Cu", "4a", 0, 0, 0], ["Fe", "4e", 0, 0.3326, 0.25], ["Ir", "4e", 0, 0.6729, 0.25], ["O", "8f", 0.1269, 0.5, 0.1318], ["O", "8f", 0.1551, 0.1679, 0.6269], ["O", "8f", 0.1691, 0.176, 0.1347]], "relaxed_in": "r²SCAN+U (U = 3 eV on Cu and 2.5 eV on Fe)", "starting_structure": "a calculated one from the Alexandria database"}, "ground_state": {"method": "r²SCAN+U", "program": "our DFT code", "energy_above_hull_meV_per_atom": 131, "magnetic_order": "antiferromagnetic", "kind_of_order_is_decided_in_this_method": false}, "notes_on_the_results": {"notes": ["The remaining notes are on the crystal's structure and ground state.", "The crystal's relaxation began in space group P-31c with 18 atoms in the primitive cell, and didn't keep that symmetry.", "The magnetic order is undecided, since the runs disagree on how the lowest states rank.", "Against the structure on which the magnetic orders were first compared, the lowest one's relaxation strains the crystal by up to 2.6% and shifts atoms by up to 0.09 Å.", "The electrons with a U may settle in several states, and this is the lowest that a search found in this cell.", "The crystal has moments on Ir, which has no U, and in our tests on such compounds so narrow a gap in r²SCAN+U was typically a seventh of HSE06's."]}, "run_times": {"this_property": ["Our DFT code, r²SCAN+U single point with density of states (36 atoms, 96 k-points, 539-point k-mesh for the density of states, spin-polarised): 6.8 min on 16 vCPUs (Intel Xeon)."]}}